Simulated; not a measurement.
{"formula": "K2MoCl6", "space_group": "C2/m", "property": "orbital make-up of the electronic states", "method": {"name": "r²SCAN+U+rVV10 (U = 2.7 eV on Mo), with Löwdin's projections of the states", "program": "our DFT code", "known_error": "In our tests on eleven compounds of Cr to Ni, VASP's U, which acts on other orbitals than our DFT code's, gave the d states 1 to 9 points more of the valence edge, in one made the lowest empty state another band's, and moved the d states' centre up by up to 0.4 eV and the anion's p down by up to 0.6 in the five where those were compared, while another choice of orbitals often changes a share by 10 to 60% of itself."}, "notes": ["Our DFT code projects the states on free atoms' orbitals, made orthogonal by Löwdin's method, and our own script averages over energy, so counts and shares are approximate.", "A shell's centre is the mean energy of the middle 80% of its filled states, over all its element's atoms, and its marks are the means around their 10% and 90% points. Its count includes its share of the bonds, so a formally empty shell has one too.", "Energies are from the valence-band top, and states are counted down to −17 eV. A shell may have gaps between its marks, so its centre is a mean and needn't be a level. Weight in a distant band can pull a mark far out, and the centre too.", "The U lowers the filled states of the shell that it acts on and raises the empty ones, so these figures depend on its size.", "The shares of the highest filled and the lowest empty state are means over any states that are degenerate with them. Those within 0.3 eV can differ, since a flatter band nearby can outweigh that state.", "The rest of the states lies in shells that aren't named, such as most elements' outer s, or in no orbital, as between the atoms. Most metals' empty p shells aren't projected on, so their neighbours' counts and shares take in part of that weight.", "The remaining notes are on the crystal's structure and ground state.", "A real form can lie above another if it is made at high pressure or temperature. DFT can also misrank two forms, as r²SCAN puts rutile above anatase, and hcp Co above bcc.", "r²SCAN+U+rVV10 can choose the wrong magnetic order, or give one to a crystal that really has none.", "With a U, an order of the d orbitals can distort a crystal far more than it really does."], "caution": "The crystal's structure or ground state is in some doubt; see the notes after the results.", "structure": {"cell": {"a": 11.759, "b": 6.939, "c": 7.168, "beta": 126.97}, "sites": [["K", "4i", 0.2475, 0, 0.7406], ["Mo", "2a", 0, 0, 0], ["Cl", "4i", 0.2496, 0, 0.2985], ["Cl", "8j", 0.0284, 0.2428, 0.7917]], "relaxed_in": "r²SCAN+U+rVV10 (U = 2.7 eV on Mo)", "starting_structure": "a measured one from the Crystallography Open Database"}, "values": {"filled_shells": {"K 3p": {"electrons_per_atom": 6.0, "centre_eV": -12.0, "lower_mark_eV": -12.0, "upper_mark_eV": -12.0}, "Mo 4d": {"electrons_per_atom": 4.4, "centre_eV": null, "lower_mark_eV": null, "upper_mark_eV": -0.2}, "Cl 3p": {"electrons_per_atom": 5.5, "centre_eV": -2.08, "lower_mark_eV": -3.8, "upper_mark_eV": -0.9}}, "shares_within_0.3_eV_of_the_valence_band_top_percent": {"Cl 3p": 58, "Mo 4d": 39, "the rest": 3}, "shares_within_0.3_eV_of_the_conduction_band_bottom_percent": {"Mo 4d": 69, "Cl 3p": 28, "the rest": 3}, "shares_of_the_highest_filled_state_percent": {"Cl 3p": 60, "Mo 4d": 38, "the rest": 2}, "shares_of_the_lowest_empty_state_percent": {"Mo 4d": 71, "Cl 3p": 25, "the rest": 3}}, "ground_state": {"method": "r²SCAN+U+rVV10", "program": "our DFT code", "energy_above_hull_meV_per_atom": 8, "magnetic_order": "antiferromagnetic"}, "notes_on_the_results": {"notes": ["Part of Mo 4d lies far down, among the s bands, which pull its lower mark down to −7.9 eV, and can pull its centre too, which comes out at −3.27 eV, so neither is given as a value.", "The highest energy at which K 3p holds most of the states is −11.93 eV, and the next band begins 7.40 eV above that.", "The remaining notes are on the crystal's structure and ground state.", "The crystal's relaxation began in space group Fm-3m with 9 atoms in the primitive cell, and didn't keep that symmetry.", "The crystal lies 8 meV per atom above another structure of this formula, one from our own calculations in space group I4/m.", "The electrons with a U may settle in several states, and this is the lowest that a search found in this cell.", "The gap in r²SCAN+U+rVV10 may be too narrow, but a U on Mo or W can also open a gap in a crystal that is really a metal."]}, "run_times": {"this_property": ["Our DFT code, r²SCAN+U+rVV10 single point with density of states (18 atoms, 48 k-points, 384-point k-mesh for the density of states, spin-polarised): 68 s on 16 vCPUs (AMD EPYC)."]}}